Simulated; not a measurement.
{"material": "amorphous SiO₂/largely crystalline HfO₂ with an oxide layer of 50% La and 50% Na", "family": "dipole layers between amorphous silica and largely crystalline hafnia", "design": {"dopant": "Na", "codopant": "La", "share": 50}, "added_cations_1e14_per_cm2": {"La": 3.63, "Na": 3.63}, "method": "Learned potentials made this structure. NEP89 quenched the two films, and PET-MAD relaxed them, and then, with every mass set to 25 u, melted the middle of the stack at 5000 K, held it at 3200 K for 4.5 ps, cooled it to 1400 K in 9 ps and then to 100 K, and relaxed it. r²SCAN at 500 eV (PAW, Γ point, dipole correction) then relaxed it for up to 12 steps, towards 0.12 eV/Å. Atoms tagged 0 stayed where the potentials put them, and those tagged 2 moved as one body. The undoped stacks' and crystalline oxides' values were calculated beforehand in the DFT code, with the same PAW files. A threshold shift is the vacuum step of a blank, which is the same stack with a layer of HfO₂, less this stack's.", "check_against_measurements": "This method missed its check: for six elements, differences between mean shifts were 0.32 V off, where 0.25 was allowed and predicting no change gives 0.44. That supports a large change's direction, and not its size. The other quantities are unchecked. No measured shift was compared for Na.", "limits": "There is no silicon channel, gate metal or fixed charge, and the layer was put at the interface by hand. The potentials have no explicit long-range electrostatics. PET-MAD's energies favour large dipoles more than r²SCAN's do, so it probably exaggerates differences between layers. The slab's free faces can set its gap. The melt's height is fixed by an assumed volume for each oxide, which the added thickness mostly repeats.", "note": "This is one small glass. Its step scatters from glass to glass by 0.6 to 1.2 V, depending on the layer, so only the mean of many is a prediction. A state's shares are as the DFT code divides it among the atoms, and another division would give other shares.", "zero_of_the_shifts": "The blank only adds HfO₂ to HfO₂, which should shift nothing, yet its vacuum step lies 0.26 ± 0.05 V from that of the stack with no layer, for an unknown cause. So the zero of these shifts is unsure by about that much, and those from the blank were mostly more negative than the measured ones.", "threshold_shift_of_all_cells_V": {"mean": -1.167, "standard_error": 0.083, "cells": 125, "mean_from_the_stack_with_no_layer": -0.897}, "r2SCAN": {"vacuum_step_hafnia_less_silica_eV": -2.037, "slab_gap_eV": 2.942, "highest_filled_state_shares": {"O": 0.94, "Si": 0.05, "Hf": 0.0, "La": 0.0, "Na": 0.02}, "lowest_empty_state_shares": {"O": 0.4, "Si": 0.0, "Hf": 0.59, "La": 0.0, "Na": 0.0}, "threshold_shift_V": 0.76, "largest_force_left_eV_per_angstrom": 0.456, "dopants": {"La": {"effective_coordination_number": 5.95, "oxygen_bond_angstrom": 2.478, "share_of_its_oxygens_on_Si": 0.55, "share_of_its_oxygens_on_Hf": 0.5}, "Na": {"effective_coordination_number": 3.42, "oxygen_bond_angstrom": 2.349, "share_of_its_oxygens_on_Si": 0.92, "share_of_its_oxygens_on_Hf": 0.08}}, "Si_O_Si_bridges": 41, "oxygens_on_one_Si": 14, "O_O_bonds": 0}, "structure_from_the_learned_potentials": {"cell_angstrom": [10.5, 10.5, 29.0], "elements": "O O O O O O Si O Si Si Si O O O O O Si Si Si O O O O O O Si Si Si O O O Si O O O O Si O O O O Si O O O O Si Si O O Si Si O O Si O O O O O Si Si Si Si O O O Si O O O Si O O Hf O O Hf Hf Hf O O O Hf O O O O Hf O O O Hf O O Hf O O O O Hf O Hf O O Hf O O O O O O Hf Hf Hf O Hf Hf O O O Hf Hf O Hf O O O Hf O Hf O O O O O O O O Hf Hf O O Hf O La La Na Na O Na La O O La O O Na O O", "tags": "0100011001001011101011011001110111101000011011110111000011000001101010102222111211211221221221212221112212222111221111111222111212112121212222111111111111111111", "positions_angstrom": [[2.609, 7.785, 8.354], [7.6, 3.879, 11.01], [5.663, 5.964, 8.57], [4.306, 8.141, 6.405], [8.296, 1.01, 6.242], [7.806, 8.156, 12.167], [9.826, 0.8, 12.601], [8.242, 5.737, 7.566], [5.286, 4.387, 8.504], [1.484, 1.909, 14.295], [10.488, 8.053, 6.519], [6.395, 3.799, 7.495], [3.261, 2.57, 11.323], [2.153, 3.563, 5.785], [5.252, 4.02, 10.09], [1.323, 9.794, 9.388], [2.441, 3.82, 11.939], [8.825, 5.439, 6.079], [1.294, 8.176, 9.229], [3.838, 4.085, 7.842], [4.956, 0.845, 10.372], [1.513, 8.778, 17.157], [0.274, 1.742, 6.075], [9.364, 2.362, 12.401], [4.955, 2.713, 14.831], [6.728, 1.001, 6.572], [0.624, 3.317, 6.32], [4.468, 1.193, 14.472], [7.699, 7.075, 9.839], [10.011, 0.273, 11.053], [6.477, 1.127, 8.2], [5.892, 0.085, 9.326], [1.67, 3.121, 13.231], [7.027, 9.729, 10.121], [5.74, 2.581, 12.182], [6.797, 8.0, 7.589], [0.76, 3.384, 9.472], [1.538, 8.068, 6.001], [9.853, 0.628, 8.27], [2.889, 5.972, 6.33], [6.051, 10.086, 6.148], [2.439, 7.407, 17.14], [1.16, 1.843, 9.672], [4.785, 4.361, 5.425], [5.376, 7.894, 11.127], [1.636, 4.265, 10.554], [4.516, 1.668, 11.648], [0.282, 0.48, 9.614], [9.567, 6.902, 5.781], [9.769, 3.643, 10.019], [6.875, 8.202, 10.829], [6.093, 4.022, 11.513], [9.976, 4.324, 5.75], [4.895, 9.647, 8.47], [7.15, 6.618, 8.383], [6.222, 2.207, 5.588], [8.425, 7.71, 15.604], [1.212, 7.399, 10.577], [7.487, 4.775, 5.316], [0.604, 3.731, 7.874], [3.409, 4.463, 6.308], [5.507, 8.925, 7.151], [6.265, 3.812, 5.874], [9.117, 3.693, 11.506], [4.947, 3.723, 17.433], [0.049, 7.833, 8.171], [0.766, 0.706, 13.454], [2.859, 7.511, 6.77], [6.038, 5.147, 12.672], [9.984, 9.557, 6.17], [8.851, 0.038, 13.637], [9.77, 0.587, 6.663], [8.754, 3.649, 21.67], [1.762, 8.9, 21.677], [7.005, 10.314, 22.155], [3.505, 1.254, 23.684], [0.21, 0.018, 20.02], [3.337, 2.478, 17.283], [1.681, 9.354, 19.178], [5.256, 2.401, 23.258], [1.465, 6.071, 17.402], [7.366, 2.513, 18.76], [3.51, 8.945, 23.635], [8.902, 7.788, 19.689], [3.83, 2.392, 19.431], [1.758, 6.178, 21.867], [7.008, 6.504, 23.679], [7.041, 5.004, 15.574], [7.006, 5.063, 22.154], [1.757, 3.65, 21.672], [3.428, 5.149, 20.083], [5.26, 3.647, 21.671], [3.506, 10.313, 22.158], [9.293, 4.005, 17.364], [8.756, 8.898, 21.673], [8.516, 5.905, 16.513], [0.008, 6.504, 23.681], [5.255, 0.926, 21.869], [7.007, 1.255, 23.68], [6.984, 0.202, 20.015], [0.671, 4.174, 16.423], [2.969, 7.573, 18.783], [8.756, 2.401, 23.255], [3.508, 3.696, 23.629], [1.666, 3.598, 18.378], [1.759, 7.649, 23.259], [1.757, 0.928, 21.869], [0.006, 1.256, 23.682], [3.509, 6.502, 23.68], [1.937, 0.908, 18.232], [8.668, 6.173, 18.516], [9.952, 2.332, 19.509], [0.007, 10.315, 22.158], [3.507, 5.063, 22.153], [8.734, 4.049, 19.343], [3.529, 7.165, 16.021], [5.192, 7.668, 19.664], [5.161, 4.272, 19.348], [6.992, 4.743, 20.102], [5.608, 0.213, 14.999], [8.505, 0.847, 16.991], [5.258, 7.65, 23.255], [1.757, 2.401, 23.257], [0.006, 8.946, 23.633], [1.638, 5.864, 19.418], [4.884, 1.124, 17.387], [3.404, 10.151, 20.061], [8.757, 0.925, 21.867], [1.443, 2.076, 19.735], [5.255, 8.898, 21.67], [5.091, 0.547, 19.26], [7.03, 7.629, 20.183], [5.258, 6.175, 21.865], [2.866, 1.29, 15.082], [7.004, 8.947, 23.63], [5.346, 6.089, 18.568], [7.007, 3.698, 23.631], [5.303, 9.201, 18.487], [0.004, 3.697, 23.628], [0.007, 5.065, 22.154], [8.758, 7.65, 23.258], [8.758, 6.177, 21.867], [10.49, 4.968, 20.085], [8.662, 0.759, 18.989], [2.657, 3.936, 15.953], [4.381, 5.022, 14.709], [8.041, 6.307, 13.375], [5.03, 9.024, 16.293], [3.398, 6.951, 11.112], [0.529, 7.628, 19.675], [9.863, 6.308, 10.307], [6.836, 2.464, 16.376], [8.964, 9.256, 18.421], [9.523, 5.03, 12.289], [9.523, 9.705, 15.799], [0.511, 2.369, 15.512], [3.262, 5.016, 12.605], [6.704, 10.05, 13.039], [4.193, 0.722, 12.923], [10.091, 5.465, 15.376]]}, "structure_after_r2SCAN": {"cell_angstrom": [10.5, 10.5, 29.0], "elements": "O O O O O O Si O Si Si Si O O O O O Si Si Si O O O O O O Si Si Si O O O Si O O O O Si O O O O Si O O O O Si Si O O Si Si O O Si O O O O O Si Si Si Si O O O Si O O O Si O O Hf O O Hf Hf Hf O O O Hf O O O O Hf O O O Hf O O Hf O O O O Hf O Hf O O Hf O O O O O O Hf Hf Hf O Hf Hf O O O Hf Hf O Hf O O O Hf O Hf O O O O O O O O Hf Hf O O Hf O La La Na Na O Na La O O La O O Na O O", "tags": "0100011001001011101011011001110111101000011011110111000011000001101010102222111211211221221221212221112212222111221111111222111212112121212222111111111111111111", "positions_angstrom": [[2.609, 7.785, 8.354], [7.416, 4.227, 11.352], [5.663, 5.964, 8.57], [4.306, 8.141, 6.405], [8.296, 1.01, 6.242], [8.428, 8.156, 11.925], [9.341, 0.761, 12.421], [8.242, 5.737, 7.566], [5.286, 4.387, 8.504], [0.923, 1.928, 14.037], [10.488, 8.053, 6.519], [6.395, 3.799, 7.495], [3.259, 2.96, 11.211], [2.153, 3.563, 5.785], [5.322, 3.884, 10.01], [1.298, 9.838, 9.399], [2.11, 3.93, 11.834], [8.825, 5.439, 6.079], [1.312, 8.212, 9.228], [3.838, 4.085, 7.842], [4.774, 0.886, 10.28], [0.715, 9.027, 16.693], [0.274, 1.742, 6.075], [9.008, 2.345, 12.248], [4.257, 2.839, 14.522], [6.728, 1.001, 6.572], [0.624, 3.317, 6.32], [3.867, 1.291, 14.23], [7.71, 7.108, 9.807], [9.756, 0.213, 10.939], [6.477, 1.127, 8.2], [5.826, 0.141, 9.321], [1.284, 2.927, 12.831], [6.942, 9.801, 10.179], [5.634, 2.465, 12.109], [6.797, 8.0, 7.589], [0.504, 3.382, 9.45], [1.538, 8.068, 6.001], [9.853, 0.628, 8.27], [2.889, 5.972, 6.33], [6.051, 10.086, 6.148], [1.703, 7.701, 16.686], [0.989, 1.882, 9.799], [4.785, 4.361, 5.425], [5.874, 7.878, 11.677], [1.328, 4.362, 10.452], [4.276, 1.786, 11.502], [0.202, 0.473, 9.636], [9.567, 6.902, 5.781], [9.457, 3.584, 9.924], [7.203, 8.309, 10.876], [5.851, 3.982, 11.544], [9.976, 4.324, 5.75], [4.895, 9.647, 8.47], [7.15, 6.618, 8.383], [6.222, 2.207, 5.588], [7.532, 7.826, 15.196], [1.375, 7.487, 10.602], [7.487, 4.775, 5.316], [0.604, 3.731, 7.874], [3.409, 4.463, 6.308], [5.507, 8.925, 7.151], [6.265, 3.812, 5.874], [8.958, 3.758, 11.471], [4.233, 3.94, 16.974], [0.049, 7.833, 8.171], [0.17, 0.616, 13.425], [2.859, 7.511, 6.77], [5.405, 5.127, 12.548], [9.984, 9.557, 6.17], [8.187, 0.1, 13.322], [9.77, 0.587, 6.663], [7.947, 3.876, 21.179], [0.954, 9.127, 21.186], [6.197, 10.54, 21.665], [2.697, 1.481, 23.194], [-0.677, 0.127, 19.543], [2.644, 2.664, 16.796], [0.88, 9.603, 18.725], [4.449, 2.628, 22.767], [0.742, 6.344, 16.888], [6.712, 2.672, 18.282], [2.702, 9.172, 23.145], [8.097, 7.985, 19.253], [3.075, 2.633, 18.968], [0.95, 6.405, 21.377], [6.2, 6.731, 23.189], [6.354, 5.023, 15.297], [6.199, 5.29, 21.663], [0.95, 3.877, 21.182], [2.644, 5.422, 19.602], [4.452, 3.874, 21.18], [2.698, 10.54, 21.668], [8.663, 4.222, 16.948], [7.949, 9.125, 21.183], [7.758, 6.07, 16.142], [-0.8, 6.731, 23.191], [4.447, 1.153, 21.379], [6.199, 1.482, 23.189], [6.223, 0.402, 19.545], [-0.013, 4.429, 15.945], [2.171, 7.839, 18.338], [7.948, 2.628, 22.764], [2.7, 3.923, 23.139], [0.934, 3.905, 17.913], [0.951, 7.876, 22.769], [0.949, 1.155, 21.378], [-0.802, 1.483, 23.192], [2.701, 6.729, 23.19], [1.159, 1.159, 17.824], [7.877, 6.347, 18.124], [9.238, 2.533, 19.107], [-0.801, 10.542, 21.667], [2.699, 5.29, 21.663], [7.985, 4.22, 18.893], [2.872, 7.467, 15.651], [4.387, 7.865, 19.21], [4.37, 4.514, 18.861], [6.196, 4.909, 19.614], [5.064, 0.361, 14.727], [7.961, 1.044, 16.556], [4.45, 7.877, 22.765], [0.949, 2.628, 22.767], [-0.802, 9.173, 23.142], [0.846, 6.102, 18.904], [4.209, 1.352, 16.982], [2.612, 10.375, 19.594], [7.949, 1.152, 21.377], [0.735, 2.433, 19.256], [4.447, 9.125, 21.18], [4.338, 0.726, 18.812], [6.216, 7.803, 19.756], [4.45, 6.402, 21.374], [2.281, 1.354, 14.883], [6.196, 9.174, 23.139], [4.548, 6.328, 18.054], [6.199, 3.924, 23.141], [4.522, 9.393, 18.04], [-0.804, 3.924, 23.138], [-0.801, 5.292, 21.664], [7.95, 7.877, 22.768], [7.95, 6.404, 21.377], [9.73, 5.179, 19.617], [7.964, 0.933, 18.54], [1.98, 4.152, 15.535], [3.871, 5.273, 14.614], [7.659, 6.279, 12.974], [4.626, 9.005, 15.871], [3.59, 6.97, 11.157], [-0.278, 7.832, 19.191], [9.994, 6.492, 10.601], [6.226, 2.572, 15.915], [8.108, 9.396, 17.938], [9.56, 5.018, 12.23], [8.849, 9.741, 15.409], [-0.078, 2.587, 15.124], [2.66, 5.175, 12.634], [6.055, 9.985, 12.843], [3.642, 0.863, 12.66], [9.325, 5.719, 14.949]]}, "run_times": ["melt and quench of 2 cells with the learned potential PET-MAD, 64 runs (160 atoms): 2,275 to 6,032 s each on 4 vCPUs (AMD EPYC, Intel Xeon).", "r²SCAN relaxation, 125 runs (160 atoms): 146 to 963 s each on 16 vCPUs (AMD EPYC, Intel Xeon).", "HSE06 single point, 4 runs (160 atoms): 442 to 851 s each on 16 vCPUs (AMD EPYC, Intel Xeon)."]}